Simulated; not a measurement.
{"formula": "Mn2TaAl", "space_group": "Fm-3m", "property": "magnetic moments under pressure", "method": {"name": "r²SCAN, from cells of slightly less and more volume with the shape and atoms relaxed, at 0 K", "program": "dft", "known_error": "In our tests of r²SCAN on three strongly magnetic metals, the net moment's fall with pressure was within 12% of the measured one in two of them, but three times too small in YFe₂, and in 29 crystals whose d ln m/d ln V was 1 or more, another meta-GGA found no magnetic order in half, and typically differed by a factor of two in the rest."}, "notes": ["r²SCAN can give V, Cr or Mn moments that are too large, or that the real metal lacks, and may then make it far too soft. In one test, on ten metals in which a third or more of the atoms were of those elements and had at least 1 μB, three bulk moduli were 24 to 43% below the measured ones, and the rest within 18%.", "The values leave out spin–orbit coupling.", "The remaining notes are on the crystal's structure and ground state.", "The magnetic orders were compared without spin–orbit coupling, which is strong on Ta, and can change which is lowest.", "r²SCAN can give a metal moments that are too large, or that the real one lacks, and can choose the wrong order."], "structure": {"cell": {"a": 6.145}, "sites": [["Mn", "8c", 0.25, 0.25, 0.25], ["Ta", "4a", 0, 0, 0], ["Al", "4b", 0.5, 0.5, 0.5]], "relaxed_in": "r²SCAN", "starting_structure": "a calculated one from the Materials Project"}, "values": {"log_moment_slope_with_log_volume": 1.61, "hydrostatic_bulk_modulus_GPa": 115}, "ground_state": {"method": "r²SCAN", "program": "dft", "energy_above_hull_meV_per_atom": 24, "magnetic_order": "ferrimagnetic"}, "notes_on_the_results": {"notes": ["With 2% less and more volume (steps of 0.02 in ln V), and the shape and atoms relaxed, in the same magnetic order, the pressure changes by +2.43 and −2.18 GPa, which is a bulk modulus of 115 GPa.", "The integral of the spin density's size, which is 1.86 μB per atom, changes by −3.25% when squeezed and by +3.19% when stretched, so d ln m/d ln V is 1.61. The net moment changes by −0.126 and +0.143 μB per formula unit."]}, "run_times": {"this_property": ["r²SCAN relaxation in a fixed cell, 3 runs (4 atoms, 15×15×15 k-mesh, spin-polarised, 1 step): 6 to 8 s each on 16 vCPUs (AMD EPYC), summing to 21 s."]}}